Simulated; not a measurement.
{"formula": "TlAlMo2O8", "space_group": "P-3m1", "property": "effective masses", "method": {"name": "r²SCAN without spin–orbit coupling or phonons, as the bare bands' conductivity masses, averaged over each edge's carriers at 300 K", "program": "The DFT code and BoltzTraP2 26.3.1"}, "notes": ["A carrier's mass is the harmonic mean over directions.", "The distance to the next band is the least at one k-point, among the states within 0.1 eV of the edge.", "Spin–orbit coupling on its heavy atoms can change the masses markedly.", "Coordinates of k are in the reciprocal axes of the conventional cell.", "The remaining notes are on the crystal's structure and ground state.", "In a wide-gap oxide of Ti, V, Nb, Ta, Mo or W, the gap in r²SCAN is typically 0 to 15% below the measured edge of absorption, by our tests."], "caution": "Some of these results are doubtful; see the notes after them.", "structure": {"cell": {"a": 5.566, "c": 7.362}, "sites": [["Tl", "1a", 0, 0, 0], ["Al", "1b", 0, 0, 0.5], ["Mo", "2d", "1/3", "2/3", 0.2738], ["O", "2d", "1/3", "2/3", 0.0397], ["O", "6i", 0.1582, 0.8418, 0.3491]], "relaxed_in": "r²SCAN", "starting_structure": "a calculated one from the Materials Project"}, "values": {"electron_mass_mₑ": 4.6, "electron_masses_by_direction_mₑ": {"in the ab plane": 3.9, "along c": 6.9}, "electron_density_of_states_mass_mₑ": 13, "effective_density_of_conduction_states_at_300_K_per_cm3": 1.1e+21, "conduction_bottom_at": "near k = (0, 0.12, 0.16)", "distance_to_the_next_conduction_band_eV": 0.0, "hole_mass_mₑ": 3.1, "hole_masses_by_direction_mₑ": {"in the ab plane": 2.4, "along c": 6.4}, "hole_density_of_states_mass_mₑ": 6.0, "effective_density_of_valence_states_at_300_K_per_cm3": 3.7e+20, "valence_top_at": "Γ", "distance_to_the_next_valence_band_eV": 0.03}, "ground_state": {"method": "r²SCAN", "program": "dft", "energy_above_hull_meV_per_atom": 0, "magnetic_order": "none"}, "notes_on_the_results": {"notes": ["The conduction band comes within 0.02 eV of its bottom at A too.", "The valence band comes within 0.02 eV of its top at A too.", "HSE06 puts the valence top at H, so the holes' masses may differ from these."], "on_the_method": {"known_error": "We have no test on bands as narrow as its electrons' and holes', whose masses depend strongly on the functional, and whose real carriers often hop as small polarons."}}, "run_times": {"this_property": ["r²SCAN single point with band energies, 2 runs (12 atoms, 48 k-points): 4 s (bands at 1 k-point) and 9 s (bands at 38 k-points) on 4 vCPUs (AMD EPYC).", "r²SCAN single point with band energies, 4 runs (12 atoms, 48 k-points): from 6 s (bands at 225 k-points) to 9 s (bands at 320 k-points) on 16 vCPUs (AMD EPYC), summing to 33 s.", "BoltzTraP2, band interpolation and Boltzmann transport (12 atoms, 9 bands, 494 irreducible k-points): 7 s on 4 vCPUs (AMD EPYC).", "Together these used 10 vCPU-minutes."]}}